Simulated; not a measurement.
{"material": "amorphous SiO₂/largely crystalline HfO₂ with an oxide layer of 50% Ge and 50% Sr", "family": "dipole layers between amorphous silica and largely crystalline hafnia", "design": {"dopant": "Ge", "codopant": "Sr", "share": 50}, "added_cations_1e14_per_cm2": {"Ge": 3.63, "Sr": 3.63}, "method": "Learned potentials made this structure. NEP89 quenched the two films, and PET-MAD relaxed them, and then, with every mass set to 25 u, melted the middle of the stack at 5000 K, held it at 3200 K for 4.5 ps, cooled it to 1400 K in 9 ps and then to 100 K, and relaxed it. r²SCAN at 500 eV (PAW, Γ point, dipole correction) then relaxed it for up to 12 steps, towards 0.12 eV/Å. Atoms tagged 0 stayed where the potentials put them, and those tagged 2 moved as one body. The undoped stacks' and crystalline oxides' values were calculated beforehand in the DFT code, with the same PAW files. A threshold shift is the vacuum step of a blank, which is the same stack with a layer of HfO₂, less this stack's.", "check_against_measurements": "This method missed its check: for six elements, differences between mean shifts were 0.32 V off, where 0.25 was allowed and predicting no change gives 0.44. That supports a large change's direction, and not its size. The other quantities are unchecked. No measured shift was compared for Ge. Measured with Sr alone, in other stacks: the most negative of five caps of unknown dose (Kirsch et al., Applied Physics Letters, 2008), whose shifts were 0.25 to 0.6 V in size (Sivasubramani et al., VLSI Symposium 2007).", "limits": "There is no silicon channel, gate metal or fixed charge, and the layer was put at the interface by hand. The potentials have no explicit long-range electrostatics. PET-MAD's energies favour large dipoles more than r²SCAN's do, so it probably exaggerates differences between layers. The slab's free faces can set its gap. The melt's height is fixed by an assumed volume for each oxide, which the added thickness mostly repeats.", "note": "This is one small glass. Its step scatters from glass to glass by 0.6 to 1.2 V, depending on the layer, so only the mean of many is a prediction. A state's shares are as the DFT code divides it among the atoms, and another division would give other shares.", "zero_of_the_shifts": "The blank only adds HfO₂ to HfO₂, which should shift nothing, yet its vacuum step lies 0.26 ± 0.05 V from that of the stack with no layer, for an unknown cause. So the zero of these shifts is unsure by about that much, and those from the blank were mostly more negative than the measured ones.", "threshold_shift_of_all_cells_V": {"mean": -0.64, "standard_error": 0.074, "cells": 128, "mean_from_the_stack_with_no_layer": -0.375}, "r2SCAN": {"vacuum_step_hafnia_less_silica_eV": -1.497, "slab_gap_eV": 3.841, "highest_filled_state_shares": {"Si": 0.0, "O": 0.94, "Hf": 0.06, "Ge": 0.0, "Sr": 0.0}, "lowest_empty_state_shares": {"Si": 0.0, "O": 0.4, "Hf": 0.6, "Ge": 0.0, "Sr": 0.0}, "threshold_shift_V": -0.595, "largest_force_left_eV_per_angstrom": 0.591, "dopants": {"Ge": {"effective_coordination_number": 4.16, "oxygen_bond_angstrom": 1.774, "share_of_its_oxygens_on_Si": 0.38, "share_of_its_oxygens_on_Hf": 0.5}, "Sr": {"effective_coordination_number": 4.96, "oxygen_bond_angstrom": 2.519, "share_of_its_oxygens_on_Si": 0.89, "share_of_its_oxygens_on_Hf": 0.17}}, "Si_O_Si_bridges": 42, "oxygens_on_one_Si": 13, "O_O_bonds": 0}, "structure_from_the_learned_potentials": {"cell_angstrom": [10.5, 10.5, 29.0], "elements": "Si O Si Si Si O O O O Si O O Si O O O O O Si O O Si O O Si Si O Si O Si O O O O Si O O Si O Si O O O Si Si O Si Si Si O Si O O O Si O O O O O O O O Si O O O O O Si O O O Hf Hf Hf Hf Hf Hf O Hf O Hf O O O O O Hf Hf O O O O Hf O O O Hf O O O O O Hf O O O O Hf Hf Hf Hf O O O O O O O O Hf O Hf O O O Hf O O O O Hf O O O O Hf O Hf O O Hf O O Ge O Sr Sr Sr O O Ge O Sr Ge O O O O O Ge O O", "tags": "11110110001110111110001100100110001001000111100100111100011001000011011112122121111121212221122221111212121121221211221111211221112211222222122211111111111111111111", "positions_angstrom": [[9.194, 8.355, 11.324], [9.347, 9.901, 11.802], [4.275, 7.959, 9.806], [1.319, 7.288, 9.75], [8.864, 7.868, 6.298], [10.038, 1.942, 12.035], [0.968, 5.738, 9.425], [5.533, 2.681, 6.635], [7.373, 4.471, 5.995], [2.384, 2.802, 8.851], [6.475, 7.695, 13.871], [9.332, 4.27, 10.209], [5.259, 5.869, 11.626], [10.433, 10.126, 8.526], [2.588, 7.683, 10.692], [8.822, 1.154, 9.798], [7.925, 8.373, 10.337], [3.302, 1.712, 9.691], [7.28, 7.566, 9.091], [9.747, 3.645, 5.346], [7.304, 3.575, 8.439], [9.928, 2.061, 5.726], [5.514, 1.064, 15.822], [0.02, 7.862, 10.58], [4.35, 5.27, 8.755], [6.373, 3.944, 7.146], [0.478, 9.718, 15.999], [0.784, 9.171, 7.514], [3.167, 4.187, 8.636], [0.248, 2.075, 13.511], [0.908, 4.873, 11.833], [6.188, 0.344, 5.616], [8.029, 0.079, 7.462], [1.421, 7.861, 8.199], [0.446, 4.533, 10.375], [2.064, 2.247, 7.387], [4.922, 0.519, 7.969], [5.92, 1.001, 12.192], [10.311, 8.581, 6.377], [8.949, 4.845, 6.128], [3.718, 6.763, 8.835], [9.564, 2.43, 14.59], [8.122, 5.65, 14.526], [8.413, 4.677, 8.954], [4.408, 0.496, 9.49], [1.906, 10.106, 6.831], [2.13, 1.106, 6.254], [8.949, 0.922, 11.402], [5.07, 1.144, 6.469], [5.334, 5.141, 7.487], [7.576, 6.619, 13.353], [5.046, 7.453, 11.215], [3.808, 9.531, 9.74], [7.531, 5.973, 9.367], [7.746, 10.481, 5.856], [3.649, 1.097, 5.671], [9.071, 6.394, 5.623], [5.026, 4.97, 10.255], [5.518, 0.716, 10.644], [9.815, 1.931, 7.355], [0.899, 1.515, 5.256], [5.678, 10.15, 13.131], [9.45, 4.824, 7.685], [9.256, 0.728, 8.294], [8.181, 7.773, 7.783], [7.981, 8.925, 5.416], [5.227, 2.295, 12.796], [7.548, 1.314, 12.166], [8.751, 1.072, 5.139], [4.426, 10.433, 16.276], [5.774, 8.07, 8.936], [1.163, 3.131, 9.839], [9.929, 9.091, 18.702], [7.095, 9.152, 23.432], [5.81, 7.342, 18.464], [8.845, 6.568, 22.333], [5.343, 1.316, 22.33], [3.656, 2.54, 19.265], [5.343, 6.565, 22.334], [7.948, 9.85, 15.106], [6.904, 4.333, 19.813], [9.89, 4.623, 16.48], [9.803, 2.626, 16.703], [4.862, 3.915, 20.013], [1.842, 10.447, 23.802], [5.827, 9.148, 19.566], [0.098, 5.159, 21.854], [3.919, 10.45, 17.824], [0.094, 9.154, 23.433], [1.843, 6.566, 22.337], [0.09, 10.408, 21.849], [8.869, 0.91, 20.258], [1.69, 6.341, 20.211], [3.592, 10.404, 21.846], [0.094, 3.902, 23.435], [7.095, 2.429, 22.043], [1.841, 2.753, 23.858], [5.6, 6.346, 20.228], [8.751, 6.107, 17.1], [2.021, 1.453, 20.106], [1.7, 9.595, 19.617], [8.845, 8.003, 23.86], [7.654, 2.77, 16.412], [5.343, 10.444, 23.803], [6.95, 0.419, 19.704], [0.095, 7.685, 22.042], [10.492, 2.793, 18.73], [7.078, 0.203, 17.722], [8.842, 10.445, 23.807], [3.769, 9.741, 19.719], [8.845, 1.317, 22.332], [3.594, 9.152, 23.431], [1.049, 7.844, 18.941], [1.844, 8.006, 23.861], [10.092, 6.217, 18.65], [9.67, 7.63, 16.105], [7.096, 10.402, 21.847], [3.593, 7.678, 22.045], [3.611, 7.829, 19.247], [8.838, 4.346, 20.19], [3.118, 10.404, 15.288], [8.764, 9.508, 16.929], [0.093, 2.436, 22.04], [0.141, 0.626, 19.344], [2.357, 4.101, 19.161], [7.095, 7.679, 22.044], [8.841, 5.194, 23.804], [0.222, 4.553, 19.698], [5.055, 1.08, 20.194], [7.522, 7.914, 17.441], [5.344, 2.752, 23.857], [3.59, 5.152, 21.851], [3.649, 5.656, 19.574], [6.987, 2.435, 18.989], [7.091, 5.153, 21.849], [3.593, 2.429, 22.043], [5.342, 5.194, 23.807], [3.592, 3.901, 23.434], [8.845, 2.753, 23.86], [1.841, 1.318, 22.329], [9.596, 0.768, 17.551], [5.344, 8.004, 23.857], [7.094, 3.9, 23.432], [1.844, 5.196, 23.814], [0.946, 0.607, 13.763], [0.877, 8.005, 15.763], [6.772, 5.662, 12.262], [3.11, 3.461, 12.121], [0.153, 5.278, 13.993], [7.19, 3.243, 14.052], [7.176, 5.537, 18.248], [1.396, 3.151, 13.698], [1.509, 0.552, 15.414], [4.739, 2.585, 17.64], [3.385, 7.943, 13.04], [6.361, 1.933, 17.24], [4.164, 5.544, 12.737], [5.182, 9.031, 15.797], [1.233, 1.919, 16.398], [8.851, 7.357, 12.601], [4.527, 5.98, 17.842], [6.421, 9.329, 14.528], [1.791, 7.567, 17.163], [1.448, 7.359, 14.309]]}, "structure_after_r2SCAN": {"cell_angstrom": [10.5, 10.5, 29.0], "elements": "Si O Si Si Si O O O O Si O O Si O O O O O Si O O Si O O Si Si O Si O Si O O O O Si O O Si O Si O O O Si Si O Si Si Si O Si O O O Si O O O O O O O O Si O O O O O Si O O O Hf Hf Hf Hf Hf Hf O Hf O Hf O O O O O Hf Hf O O O O Hf O O O Hf O O O O O Hf O O O O Hf Hf Hf Hf O O O O O O O O Hf O Hf O O O Hf O O O O Hf O O O O Hf O Hf O O Hf O O Ge O Sr Sr Sr O O Ge O Sr Ge O O O O O Ge O O", "tags": "11110110001110111110001100100110001001000111100100111100011001000011011112122121111121212221122221111212121121221211221111211221112211222222122211111111111111111111", "positions_angstrom": [[9.191, 8.346, 11.289], [9.441, 9.883, 11.724], [4.27, 7.964, 9.809], [1.327, 7.281, 9.752], [8.864, 7.868, 6.298], [10.08, 1.912, 11.952], [1.03, 5.701, 9.552], [5.533, 2.681, 6.635], [7.373, 4.471, 5.995], [2.384, 2.802, 8.851], [6.358, 7.745, 13.753], [9.335, 4.285, 10.225], [5.226, 5.868, 11.632], [10.433, 10.126, 8.526], [2.589, 7.724, 10.677], [8.807, 1.175, 9.774], [7.918, 8.401, 10.309], [3.302, 1.709, 9.691], [7.273, 7.568, 9.083], [9.747, 3.645, 5.346], [7.304, 3.575, 8.439], [9.928, 2.061, 5.726], [5.433, 1.025, 15.344], [-0.001, 7.806, 10.552], [4.35, 5.27, 8.755], [6.373, 3.944, 7.146], [1.018, 9.623, 16.297], [0.784, 9.171, 7.514], [3.167, 4.187, 8.636], [0.249, 2.06, 13.422], [0.885, 4.7, 11.966], [6.188, 0.344, 5.616], [8.029, 0.079, 7.462], [1.421, 7.861, 8.199], [0.45, 4.491, 10.466], [2.064, 2.247, 7.387], [4.922, 0.519, 7.969], [5.966, 1.043, 12.048], [10.311, 8.581, 6.377], [8.949, 4.845, 6.128], [3.718, 6.763, 8.835], [9.756, 2.989, 14.361], [8.033, 5.817, 14.604], [8.418, 4.677, 8.957], [4.426, 0.51, 9.474], [1.906, 10.106, 6.831], [2.13, 1.106, 6.254], [8.992, 0.881, 11.352], [5.07, 1.144, 6.469], [5.334, 5.141, 7.487], [7.534, 6.712, 13.333], [5.032, 7.439, 11.213], [3.85, 9.555, 9.797], [7.537, 5.975, 9.374], [7.746, 10.481, 5.856], [3.649, 1.097, 5.671], [9.071, 6.394, 5.623], [5.03, 4.966, 10.254], [5.623, 0.824, 10.488], [9.815, 1.931, 7.355], [0.899, 1.515, 5.256], [5.53, 10.161, 12.845], [9.45, 4.824, 7.685], [9.256, 0.728, 8.294], [8.181, 7.773, 7.783], [7.981, 8.925, 5.416], [5.367, 2.397, 12.615], [7.604, 1.237, 12.137], [8.751, 1.072, 5.139], [4.206, 10.567, 15.816], [5.764, 8.059, 8.935], [1.169, 3.119, 9.851], [9.39, 9.219, 18.477], [6.734, 9.185, 22.902], [5.394, 7.397, 17.969], [8.484, 6.601, 21.803], [4.982, 1.349, 21.8], [3.26, 2.558, 18.513], [4.982, 6.598, 21.804], [7.8, 9.939, 14.749], [6.488, 4.387, 19.294], [9.763, 4.689, 16.819], [9.618, 2.651, 16.483], [4.422, 3.93, 19.348], [1.481, 10.48, 23.271], [5.497, 9.238, 19.039], [-0.263, 5.192, 21.324], [3.58, 10.646, 17.323], [-0.266, 9.188, 22.903], [1.482, 6.599, 21.807], [-0.27, 10.442, 21.318], [8.49, 0.981, 19.761], [1.32, 6.359, 19.713], [3.231, 10.437, 21.316], [-0.267, 3.936, 22.904], [6.734, 2.462, 21.512], [1.481, 2.786, 23.328], [5.224, 6.322, 19.685], [8.368, 6.217, 16.696], [1.78, 1.382, 19.551], [1.344, 9.49, 19.24], [8.484, 8.037, 23.33], [7.558, 2.764, 15.963], [4.982, 10.478, 23.273], [6.578, 0.481, 19.237], [-0.266, 7.718, 21.512], [10.149, 2.661, 18.459], [6.847, 0.267, 17.272], [8.481, 10.478, 23.277], [3.387, 9.819, 19.219], [8.484, 1.35, 21.802], [3.233, 9.185, 22.901], [0.408, 7.842, 18.664], [1.483, 8.039, 23.331], [9.346, 6.479, 18.566], [9.512, 7.85, 15.899], [6.735, 10.435, 21.317], [3.232, 7.712, 21.515], [3.408, 7.911, 18.714], [8.43, 4.256, 19.644], [2.99, 10.693, 14.732], [8.405, 9.551, 16.632], [-0.268, 2.47, 21.51], [-0.182, 0.597, 18.974], [1.963, 4.126, 18.493], [6.734, 7.712, 21.513], [8.48, 5.228, 23.274], [-0.259, 4.608, 19.041], [4.679, 1.16, 19.657], [7.164, 7.936, 16.97], [4.983, 2.786, 23.327], [3.229, 5.185, 21.321], [3.223, 5.687, 18.954], [6.629, 2.49, 18.464], [6.73, 5.186, 21.319], [3.232, 2.463, 21.513], [4.981, 5.227, 23.277], [3.232, 3.934, 22.904], [8.484, 2.786, 23.33], [1.48, 1.351, 21.799], [9.482, 0.726, 17.002], [4.983, 8.037, 23.327], [6.733, 3.934, 22.902], [1.483, 5.229, 23.283], [0.268, 0.554, 14.081], [0.793, 7.975, 15.677], [6.75, 5.672, 12.287], [3.253, 3.35, 11.944], [0.87, 4.954, 14.262], [7.352, 3.424, 13.625], [6.776, 5.529, 17.692], [1.712, 2.665, 13.552], [1.416, 0.608, 15.396], [4.498, 2.678, 16.955], [3.406, 8.026, 13.041], [6.15, 2.02, 16.732], [4.108, 5.52, 12.708], [4.87, 9.079, 15.436], [1.204, 2.036, 16.35], [8.791, 7.412, 12.577], [4.138, 6.044, 17.252], [6.239, 9.428, 14.291], [1.251, 6.995, 17.071], [1.44, 7.37, 14.233]]}, "run_times": ["melt and quench of 2 cells with the learned potential PET-MAD, 64 runs (164 atoms): 3,518 to 6,139 s each on 4 vCPUs (AMD EPYC).", "r²SCAN relaxation, 128 runs (164 atoms): 112 to 991 s each on 16 vCPUs (AMD EPYC, Intel Xeon).", "HSE06 single point, 4 runs (164 atoms): 433 to 729 s each on 16 vCPUs (AMD EPYC, Intel Xeon)."]}